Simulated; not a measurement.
{"series": "Splitting the dimer of MCl4, in the gas", "what_changes": "the central atom, M", "about": "These values are gathered from the members' own records, and the series may have further members that aren't given here. A pair of members is compared in the methods that have both. The methods disagree on it if two put it in opposite orders, each by more than any stated margin, and it's otherwise too close to tell if one is within that margin. Signs are counted likewise. A percentage is null where the mean size is within the margin. Agreement between methods doesn't show that they're right.", "quantities": [{"quantity": "the reaction's enthalpy at 298 K, in kJ/mol", "methods_and_checks": ["Single points, in Gaussian bases, on PBE0-D3(BJ) structures, with shared vibrational and spin–orbit terms. CCSD(T) is in a triple-zeta basis, with MP2's correction to quadruple zeta. A member may never have been made. The check that follows covers only the members that are marked as within it. On 20 measured enthalpies of splitting dimers (halides of Li, Na, K, Al, Ga, In, Sn and Fe, and Al2Me6), ωB97M-V is off by a mean of 5 kJ/mol (3.1%), and passes the marks that were set beforehand."], "members": [{"member": "TiCl4", "note": "The lowest dimer found is a loose pair, with no bonded bridge.", "ωB97M-V": 11.5, "PBE0-D3(BJ)": 13.0, "r²SCAN-D4": 8.5, "ωB97M(2)": 11.1, "CCSD(T)": 11.6}, {"member": "ZrCl4", "note": "The dimer is bridged by 2 Cl.", "ωB97M-V": 42.4, "PBE0-D3(BJ)": 39.1, "r²SCAN-D4": 35.3, "ωB97M(2)": 45.4, "CCSD(T)": 43.0}, {"member": "HfCl4", "note": "The dimer is bridged by 2 Cl.", "ωB97M-V": 37.5, "PBE0-D3(BJ)": 33.8, "r²SCAN-D4": 29.0, "ωB97M(2)": 41.8, "CCSD(T)": 37.5}, {"member": "VCl4", "note": "The lowest dimer found is a loose pair, with no bonded bridge. In ωB97M-V, [VCl4]2 is a mixture of spins (⟨S²⟩ is 1.02, against 0.00 for a pure singlet), and its energy isn't corrected for that. In ωB97M-V the triplet of [VCl4]2 is only 0 kJ/mol higher, which is too little to be sure of its spin.", "ωB97M-V": 11.4, "PBE0-D3(BJ)": 12.7, "r²SCAN-D4": 8.4, "ωB97M(2)": 11.5}, {"member": "MoCl4", "note": "The dimer is bridged by 2 Cl. In ωB97M-V the broken-symmetry singlet (a mixture of spins, with ⟨S²⟩ = 2.02 in ωB97M-V) of [MoCl4]2 is only 2 kJ/mol higher, which is too little to be sure of its spin.", "ωB97M-V": 48.9, "PBE0-D3(BJ)": 47.9, "r²SCAN-D4": 39.1, "ωB97M(2)": 58.5, "CCSD(T)": 54.7}, {"member": "SnCl4", "note": "It's within the check. The lowest dimer found is a loose pair, with no bonded bridge.", "ωB97M-V": 15.7, "PBE0-D3(BJ)": 14.7, "r²SCAN-D4": 11.5, "ωB97M(2)": 12.8, "CCSD(T)": 12.5}], "agreement": {"margin": 4.0, "all methods": {"on_each_member's_sign": {"agree": 6, "disagree": 0}, "on_each_pair's_order": {"agree": 10, "disagree": 0, "too_close_to_tell": 5}}, "PBE0-D3(BJ) against ωB97M-V": {"on_each_member's_sign": {"agree": 6, "disagree": 0}, "on_each_pair's_order": {"agree": 12, "disagree": 0, "too_close_to_tell": 3}, "mean_difference": -1.03, "mean_absolute_difference_as_percent_of_the_mean_size": 7.0, "mean_absolute_difference_in_changes_between_members_as_percent_of_their_mean_size": 13.2}, "r²SCAN-D4 against ωB97M-V": {"on_each_member's_sign": {"agree": 6, "disagree": 0}, "on_each_pair's_order": {"agree": 11, "disagree": 0, "too_close_to_tell": 4}, "mean_difference": -5.93, "mean_absolute_difference_as_percent_of_the_mean_size": 21.3, "mean_absolute_difference_in_changes_between_members_as_percent_of_their_mean_size": 17.7}, "ωB97M(2) against ωB97M-V": {"on_each_member's_sign": {"agree": 6, "disagree": 0}, "on_each_pair's_order": {"agree": 11, "disagree": 0, "too_close_to_tell": 4}, "mean_difference": 2.28, "mean_absolute_difference_as_percent_of_the_mean_size": 12.1, "mean_absolute_difference_in_changes_between_members_as_percent_of_their_mean_size": 26.3}, "CCSD(T) against ωB97M-V": {"on_each_member's_sign": {"agree": 5, "disagree": 0}, "on_each_pair's_order": {"agree": 9, "disagree": 0, "too_close_to_tell": 1}, "mean_difference": 0.66, "mean_absolute_difference_as_percent_of_the_mean_size": 6.2, "mean_absolute_difference_in_changes_between_members_as_percent_of_their_mean_size": 18.3}}}]}